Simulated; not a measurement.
{"formula": "Ba5(PO4)3F", "space_group": "P6_3/m", "property": "Bader charges", "method": {"name": "r²SCAN, with Bader's analysis of the density", "program": "our DFT code", "known_error": "In our tests on over 100 crystals, our DFT code's and VASP's mean charges of an element differed by 0.01 e in the median, and by about 0.3 e at most, in perchlorates, where our DFT code's match a calculation with all the electrons."}, "notes": ["A Bader charge is not an oxidation state: in a salt it's usually smaller, and in an alloy it also counts how the atoms share the space.", "Our own script averages the atoms' charges, and gives any maximum of the density on a bond between two like atoms of a non-metal or metalloid to those atoms.", "The remaining notes are on the crystal's structure and ground state.", "The gap in r²SCAN is typically 20 to 30% too narrow, by our tests."], "structure": {"cell": {"a": 10.186, "c": 7.757}, "sites": [["Ba", "4f", "1/3", "2/3", 0.0001], ["Ba", "6h", 0.2597, 0.0193, 0.25], ["P", "6h", 0.0339, 0.6317, 0.25], ["O", "6h", 0.1194, 0.5417, 0.25], ["O", "6h", 0.4797, 0.3406, 0.25], ["O", "12i", 0.0812, 0.7339, 0.0881], ["F", "2a", 0, 0, 0.25]], "relaxed_in": "r²SCAN", "starting_structure": "a calculated one from the Materials Project"}, "values": {"mean_charges_e": {"Ba": 1.67, "P": 3.85, "O": -1.59, "F": -0.85}, "mean_basin_volumes_Å3": {"Ba": 24.3, "P": 2.8, "O": 16.6, "F": 19.0}}, "ground_state": {"method": "r²SCAN", "program": "our DFT code", "energy_above_hull_meV_per_atom": 0, "magnetic_order": "none"}, "notes_on_the_results": {"notes": ["The remaining notes are on the crystal's structure and ground state.", "The crystal's relaxation began in space group P6_3 with 42 atoms in the primitive cell, and ended within 0.03 Å of the higher symmetry of space group P6_3/m."]}, "run_times": {"this_property": ["Our DFT code, r²SCAN single point with Bader charges (42 atoms, 80 k-points): 40 s on 16 vCPUs (AMD EPYC)."]}}